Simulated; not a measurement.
{"material": "amorphous Sb₉Ga₇Se₅₈.₈Te₂₅.₂", "family": "chalcogenide glasses", "design": {"Ge": 0, "As": 0, "Sb": 9, "Si": 0, "Ga": 7, "chalcogens": {"Se": 70, "Te": 30}}, "nominal_atomic_percent": {"Sb": 9, "Ga": 7, "Se": 58.8, "Te": 25.2}, "method": "A learned potential (a NEP fitted to r²SCAN-D3) cooled 16 melts of about 400 atoms from 1400 K at 0.5 K/ps in LAMMPS. The melts were cooled under 0.1 GPa, which was then released. The densities and neighbours are the potential's, at 300 K, over the 16 that stayed amorphous. The mean coordination counts an atom's neighbours, which lie within 1.18 times the sum of the covalent radii. The neighbours are counted in the same way. The rest are means over small cells, which the potential quenched faster. r²SCAN-D3 in the DFT code relaxed the atoms without spin, in a cell whose volume the potential had set, and HSE06 was run on the result. A gap lies between a cell's highest filled and lowest empty levels at Γ. The gap without tail states leaves about four orbitals per hundred atoms out of each band. The formation energy is from the elements' crystals, with no correction. The quench is many orders of magnitude faster than any real melt's, and the glass has no hydrogen or pores, so a deposited film may be denser or lighter. This composition may crystallise or unmix when it is really melted. In tests r²SCAN-D3 lowered the potential's resting cells by 20 to 75 meV/atom, so the potential's structures are approximate. No glass with Sb and without Ge was compared with measurements. In such selenides this potential has given Sb four Se at 2.72 Å, where measured Ge–Ga–Sb–Se glasses have three at 2.58 Å, so this network may be its artefact.", "check_against_measurements": {"summary": "This method's density was compared with 44 bulk chalcogenide glasses. It was 5% low on average and 12% low at worst, and a change between any two was off by 4.4% (root mean square). Between like glasses of one series it did no better than keeping the volume of an atom constant. The error follows the composition, for a reason that is unchecked. Ge–As–Se glasses with at most 25% Ge and at least 60% Se were 6 to 10% too light and GeS₂ 12%, while selenides with 33 to 40% Ge were within 2%, glasses with Ga within about 3%, and tellurides 0 to 5% too light. The number density is the same quantity over the known mean mass, so it has the same errors. No deposited film was compared, and nor was any gap, formation energy or coordination number.", "properties": {"density": {"bar": "met", "least_change_taken_as_resolved": "13%"}, "number density": {"bar": "met", "least_change_taken_as_resolved": "13%"}}}, "density_g_per_cm3": {"mean": 4.971, "standard_error": 0.005}, "atoms_per_nm3": {"mean": 31.701, "standard_error": 0.034}, "formation_energy_ev_per_atom": {"mean": -0.077, "standard_error": 0.005}, "each_glass_density_g_per_cm3": [4.97, 4.968, 4.979, 4.956, 4.985, 4.968, 4.98, 4.967, 4.931, 5.016, 4.961, 4.968, 4.97, 4.935, 5.001, 4.98], "small_cells": {"asked": 6, "relaxed": 6, "with_hse06": 6, "whose_relaxation_ended_early": 0, "with_crystalline_order": 0}, "run_times": ["a learned potential's quench at 0.5 K/ps in LAMMPS, 4 melts to a run, 4 runs (400 to 401 atoms): 4,164 to 7,686 s each on 4 vCPUs (AMD EPYC, Intel Xeon).", "a learned potential's quench of 6 small cells in LAMMPS (78 atoms): 258 s on 4 vCPUs (AMD EPYC).", "r²SCAN-D3 relaxation, 6 runs (78 to 82 atoms): 207 to 572 s each on 16 vCPUs (AMD EPYC, Intel Xeon).", "r²SCAN-D3 single point, 6 runs (78 to 82 atoms): 8 to 27 s each on 16 vCPUs (AMD EPYC, Intel Xeon).", "HSE06 single point, 6 runs (78 to 82 atoms): 32 to 102 s each on 16 vCPUs (AMD EPYC, Intel Xeon)."]}